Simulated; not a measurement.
{"formula": "NH4Ga(NH3)F4", "space_group": "C2/m", "property": "Bader charges", "method": {"name": "r²SCAN+rVV10, with Bader's analysis of the density", "program": "our DFT code", "known_error": "In our tests on over 100 crystals, our DFT code's and VASP's mean charges of an element differed by 0.01 e in the median, and by about 0.3 e at most, in perchlorates, where our DFT code's match a calculation with all the electrons."}, "notes": ["Sites are numbered by element in the order of the structure's list, and are given only where an element's atoms differ by 0.05 e or more.", "A Bader charge is not an oxidation state: in a salt it's usually smaller, and in an alloy it also counts how the atoms share the space.", "Our own script averages the atoms' charges, and gives any maximum of the density on a bond between two like atoms of a non-metal or metalloid to those atoms.", "The remaining notes are on the crystal's structure and ground state.", "The gap in r²SCAN+rVV10 is typically 20 to 30% too narrow, by our tests."], "values": {"mean_charges_e": {"Ga": 2.13, "N": -1.18, "H": 0.48, "F": -0.79}, "charges_of_unlike_sites_e": {"Ga1": 2.07, "Ga2": 2.19, "N1": -1.22, "N2": -1.13, "H1": 0.45, "H2": 0.48, "H3": 0.53, "H4": 0.5, "H5": 0.47}, "mean_basin_volumes_Å3": {"Ga": 6.7, "N": 13.6, "H": 2.7, "F": 14.2}}, "structure": {"cell": {"a": 10.139, "b": 6.488, "c": 7.386, "beta": 115.85}, "sites": [["Ga", "2a", 0, 0, 0], ["Ga", "2c", 0, 0, 0.5], ["N", "4i", 0.2115, 0, 0.0472], ["N", "4i", 0.376, 0, 0.6507], ["H", "4i", 0.2214, 0, 0.916], ["H", "4i", 0.4045, 0, 0.5351], ["H", "4i", 0.4636, 0, 0.7898], ["H", "8j", 0.1868, 0.3731, 0.3589], ["H", "8j", 0.2353, 0.3741, 0.8701], ["F", "4g", 0, 0.2862, 0], ["F", "4i", 0.0777, 0, 0.3018], ["F", "8j", 0.1355, 0.2061, 0.6455]], "relaxed_in": "r²SCAN+rVV10", "starting_structure": "a calculated one from the Materials Project"}, "ground_state": {"method": "r²SCAN+rVV10", "program": "our DFT code", "energy_above_hull_meV_per_atom": 4, "magnetic_order": "none"}, "run_times": {"this_property": ["Our DFT code, r²SCAN+rVV10 single point with Bader charges (28 atoms, 180 k-points): 12 s on 16 vCPUs (AMD EPYC)."]}}